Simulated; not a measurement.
{"formula": "MnBr3", "space_group": "P-1", "property": "band gap", "method": {"name": "HSE06, without phonons or spin–orbit coupling", "program": "dft", "known_error": "We have no test on such magnets, and in our tests on 44 magnetic insulators of 3d metals HSE06 missed the measured gap by 0.7 eV on average."}, "notes": ["HSE06's band edges were sought on its k-mesh, at points where the ground state's bands lie at or near their edges, and where its own levels pointed to a narrower gap. So a place that symmetry doesn't fix is usually taken from those bands, and is only rough.", "Coordinates of k are in the reciprocal axes of the conventional cell.", "The remaining notes are on the crystal's structure and ground state.", "r²SCAN+U+rVV10 can choose the wrong magnetic order, or give one to a crystal that really has none."], "structure": {"cell": {"a": 6.342, "b": 6.347, "c": 7.07, "alpha": 62.74, "beta": 66.96, "gamma": 64.23}, "sites": [["Mn", "2i", 0.1693, 0.1703, 0.0016], ["Br", "2i", 0.0626, 0.7769, 0.2416], ["Br", "2i", 0.2418, 0.5685, 0.7585], ["Br", "2i", 0.4117, 0.0812, 0.2419]], "relaxed_in": "r²SCAN+U+rVV10 (U = 1.7 eV on Mn)", "starting_structure": "a calculated one from the Alexandria database"}, "values": {"band_gap_eV": 1.42, "gap_type": "indirect", "valence_top_at": "near k = (0.5, 0.28, 0.19)", "conduction_bottom_at": "zone-boundary point k = (0.5, 0, 0.5)", "least_direct_gap_eV": 1.48, "least_direct_gap_at": "zone-boundary point k = (0.5, 0, 0.5)", "sizes_of_the_largest_moments_within_atomic_spheres_μB": {"Mn": 3.93}}, "ground_state": {"method": "r²SCAN+U+rVV10", "program": "dft", "energy_above_hull_meV_per_atom": 67, "band_gap_eV": 0.64, "magnetic_order": "antiferromagnetic"}, "run_times": {"this_property": ["HSE06 single point with band energies (8 atoms, 36 k-points, bands at 12 k-points, spin-polarised): 63 s on 16 vCPUs (Intel Xeon)."]}}